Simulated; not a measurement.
{"formula": "Mg3PdAu2", "space_group": "P4/mmm", "property": "electric field gradients and quadrupole couplings", "method": {"name": "r²SCAN", "program": "our DFT code", "known_error": "These runs use's own PAW data, which differ from the ground state's."}, "notes": ["The gradients are for atoms at rest. Vzz is the tensor's principal value of largest size. A coupling is the size of eQVzz/h, for the isotope's tabulated quadrupole moment Q (Stone, IAEA, INDC(NDS)-0833, 2021). A site's number counts its element's sites in the structure's order.", "Spin–orbit coupling is left out, which can move the gradients at and beside Au. In our tests it moved some heavy elements' by next to nothing, and Bi's in Bi₂Se₃ by over half."], "caution": "Some of these results are doubtful; see the notes after them.", "values": {"sites": {"Mg1": {"Vzz_1e21_V_per_m2": -0.06, "asymmetry": 0.0, "isotope": "25Mg", "quadrupole_coupling_size_MHz": 0.312, "highest_NQR_line_MHz": 0.094}, "Mg2": {"Vzz_1e21_V_per_m2": -0.02}, "Pd": {"Vzz_1e21_V_per_m2": 1.37, "asymmetry": 0.0, "isotope": "105Pd", "quadrupole_coupling_size_MHz": 21.9, "highest_NQR_line_MHz": 6.57}, "Au": {"Vzz_1e21_V_per_m2": -0.69, "asymmetry": 0.0, "Vzz_axis": "along c", "isotope": "197Au", "quadrupole_coupling_size_MHz": 9.13, "highest_NQR_line_MHz": 4.56}}}, "structure": {"cell": {"a": 3.21, "c": 9.844}, "sites": [["Mg", "1a", 0, 0, 0], ["Mg", "2g", 0, 0, 0.3424], ["Pd", "1d", 0.5, 0.5, 0.5], ["Au", "2h", 0.5, 0.5, 0.1727]], "relaxed_in": "r²SCAN", "starting_structure": "a calculated one from the Open Quantum Materials Database"}, "ground_state": {"method": "r²SCAN", "program": "our DFT code", "energy_above_hull_meV_per_atom": 2, "magnetic_order": "none"}, "notes_on_the_results": {"notes": ["At Au, a coarser mesh of k-points changes the gradient by 11%.", "By Löwdin's projections in our DFT code, Au's d orbitals hold 9.83 electrons, and dxy + dx²−y² − (dxz + dyz)/2 − dz² is 0.00, with z along the axis of Vzz. These counts move charge from anions to cations, so they compare only between sites with like neighbours, and to about 0.03 electron. A positive imbalance makes Vzz more positive, but uneven p orbitals, which aren't counted, often outweigh it.", "The gradient at Pd is what is left of large parts that cancel. In our repeats of gradients over 0.3 × 10²¹ V/m² that passed our other checks, our DFT code's and VASP's sizes differed by over a quarter at 3 of 36 sites of Pd.", "The gradient at Au is less sure than the known error says. Those of linear gold(I) were 11 to 38% too small, and those of square-planar gold(III) up to 1.9 mm/s off, most of all where the measured one is near zero.", "At Mg1, Mg2 and Pd, a coarser mesh of k-points may change the gradient by up to a quarter, or by 0.04 × 10²¹ V/m² where it is small.", "At Mg2 the asymmetry comes out as 0.00, and 25Mg's coupling and highest NQR line as 0.081 and 0.024 MHz. Only Vzz is given as a value, and it shows only that the gradient is near zero, since in a metal so small a one may be mostly the k-mesh's noise."]}, "run_times": {"this_property": ["Our DFT code, r²SCAN single point with electric field gradients (6 atoms, 3,888 k-points): 58 s on 4 vCPUs (Intel Xeon).", "Our DFT code, r²SCAN single point with electric field gradients on a coarser k-mesh as a check (6 atoms, 1,800 k-points): 22 s on 4 vCPUs (Intel Xeon).", "Our DFT code, r²SCAN single point (6 atoms, 864 k-points): 13 s on 4 vCPUs (AMD EPYC).", "Together these used 6.2 vCPU-minutes."]}}